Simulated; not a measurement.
{"title": "Electromigration: the electrons' wind on dissolved Ru as it jumps into a vacancy of Ta", "method": "Plane-wave PAW DFT, at 570 eV with a Fermi–Dirac smearing of 0.1 eV and no spin–orbit coupling, in a cell of 64 sites at the cold lattice. r²SCAN relaxed this named jump's ends, from shaken starts, and its path, by a nudged elastic band of five images, and searched its start and top for lower electronic states. Other routes through the crystal weren't searched here. On a spline through that band, and with no further relaxation, 11 images (half of them by symmetry) gave self-consistent Hamiltonians on 5×5×5 k-points, which the program projected on s, p and d orbitals on 2×2×2. The highest energy is that of a parabola through the top three. The wind is from our own script, and not from that program. It sets each Hamiltonian into the infinite crystal, solves for the scattered waves at the Fermi level (broadened by 0.06 eV) to all orders, fills them as a current would with one relaxation time for all, and sums their work on the atom and its yielding neighbours. Between images it interpolates the Hamiltonians by a cubic, and takes more points of that wherever the force peaks. PBEsol, RPBE and LAK take the same path, scaled to each one's own volume of the crystal, and start from the same spin state. This is a jump in the bulk, whereas atoms in a thin line mostly move along its boundaries and faces. LAK's energies aren't given.", "our tests": "From cells of 64 sites to ones of 108 or 125, r²SCAN's K changed by 1 to 11% for the own atoms of Al, Cu and Mo, by 9 µΩ·cm (over half of a value near zero) for Rh's, and by 40% for Ni in NiAl. From about 100 sites to twice as many, it changed by 7% for that jump and by 4% for one of Al in CuAl2. Twice as many images changed it by 2% or less for Mn in Cu and Nb in Al3Nb, by 3 and 12 µΩ·cm (17% and nearly all, of values near zero) for Ir in IrAl and Rh in RhSi, and by 6 to 48% for Co in Cu, Rh, Ir, W and Co2Si, whose electronic state seems to switch on the way. A band of 11 images changed it by at most 5% in five crooked jumps, and twice the broadening raised Mo's by 11%. On unrelaxed jumps in PBEsol, a rough second route through the program's own linear response gave the force at the top within about 15% in Cu and Al and 35% in Mo. The single relaxation time is untested, and matters most where electrons and holes nearly cancel.", "lab check": "This method missed its lab check. Against 14 firmly measured effective charges times resistivities, nearly all in noble or simple metals, the main method had the wrong sign in 1 (sodium, whose cold cell distorted), and erred by a factor of 1.7 on average, with a wrong sign counted as tenfold. Against 14 less certain ones it had the wrong sign in 4, and the factor was 3.3. In transition metals its sign was wrong in 3 of 4. Most measurements include the direct force, and laboratories differ severalfold. We found none for Ru, Mo, Rh, Ir, W or a compound.", "host": {"formula": "Ta", "structure": "bcc", "space group": "Im-3m (229)", "a, b and c in r²SCAN, Å": [3.305, 3.305, 3.305]}, "jump": {"sites": "from the Ta site to another", "length, Å": 2.86, "in units of a, b and c": [0.5, 0.5, 0.5]}, "result": {"about": "K is the current's work over the whole jump, divided by the jump's length, the charge e and the current density. It's negative where the atom is pushed along the electrons' flow, towards the anode, and K over the metal's resistivity is the wind's part of this jump's effective charge Z*. The field's direct force isn't in it. An element's measured Z* combines all the jumps that carry it through the crystal, and a solute's also has the flow of vacancies around it.", "the wind's coefficient K, in µΩ·cm, for a current along the jump": {"r²SCAN": 91, "PBEsol": 90, "RPBE": 90, "LAK": 65}, "K with the Fermi level 0.05 eV lower and higher, in r²SCAN": [85, 98], "direction": "As calculated, with the current along the jump, the wind pushes it against the electrons' flow in each method, and their range is 31% of their mean. K's real sign may be the opposite, since this method often had the wrong sign against the few, uncertain measurements in transition metals.", "the size of its mean force at 10 MA/cm², in r²SCAN, eV/µm": 0.091, "the highest energy over the start, with no current, eV": {"r²SCAN": 1.43, "PBEsol": 1.31, "RPBE": 1.25}, "rates": {"about": "The common logarithm of (kT/h) exp(−E/kT), per second, for this jump once the vacancy is there, with the highest energy as E. The prefactor is assumed, so it may be a power of ten or two off. In our tests, larger cells changed such barriers by up to 7%, or by up to about 2.5 powers of ten at 105 °C.", "105 °C": {"r²SCAN": -6.2, "PBEsol": -4.6, "RPBE": -3.8}, "400 °C": {"r²SCAN": 2.4, "PBEsol": 3.3, "RPBE": 3.8}}}, "along the path, in r²SCAN": {"the atom's progress along the jump at each image, Å": [-0.08, 0.2, 0.52, 0.85, 1.15, 1.43, 1.71, 2.01, 2.34, 2.65, 2.95], "energy at each image, eV": [0.0, 0.27, 0.91, 1.38, 1.37, 1.3, 1.37, 1.38, 0.91, 0.27, 0.0], "K in each stretch between images, µΩ·cm": [-72, 31, 136, 157, 175, 175, 158, 136, 31, -70], "its nearest atoms in r²SCAN, Å": {"at the start": ["1 Ta at 2.74", "1 Ta at 2.77", "2 Ta at 2.78", "3 Ta at 2.80"], "at the top": ["2 Ta at 2.71", "1 Ta at 2.72", "3 Ta at 2.80", "1 Ta at 3.24", "2 Ta at 3.25"]}, "the whole defect's resistivity, µΩ·cm per at.%": {"by our script, with Ziman's formula, along the jump": {"at the start": 8.5, "at the middle image": 12.1}, "at the start, as a mean over directions": {"by that formula": 8.27, "by the program's own solver, in r²SCAN": 8.17}}}, "series": ["The electrons' wind on dissolved Ru in conductors for wiring", "The electrons' wind on atoms that jump 2.86 Å into a vacancy of Ta"], "structures, in r²SCAN": {"crystal": {"primitive vectors, Å": [[-1.6527, 1.6527, 1.6527], [1.6527, -1.6527, 1.6527], [1.6527, 1.6527, -1.6527]], "atoms, Å": ["Ta 0 0 0"], "supercell, in primitive vectors": [[4, 0, 0], [0, 4, 0], [0, 0, 4]]}, "the jump's two sites, Å": [[0.0, 0.0, 0.0], [1.6527, 1.6527, 1.6527]], "the atom and its nearest at the start, from its first site": ["Ru -0.048 -0.049 -0.047", "Ta -1.631 -1.63 -1.629", "Ta 1.618 -1.617 -1.616", "Ta -1.617 1.617 -1.617", "Ta -1.618 -1.619 1.618", "Ta 1.576 -1.648 1.575", "Ta 1.576 1.574 -1.65", "Ta -1.651 1.576 1.575", "Ta 0.106 3.24 0.105", "Ta 0.104 0.107 3.242", "Ta 3.245 0.107 0.104", "Ta -0.016 -3.351 -0.016", "Ta -3.352 -0.018 -0.016", "Ta -0.016 -0.016 -3.352", "Ta 0.002 -3.289 -3.286", "Ta -3.288 -3.289 0.004", "Ta -3.289 0.002 -3.289", "Ta 3.217 0.09 3.219", "Ta 0.087 3.217 3.218", "Ta 3.221 3.22 0.086"], "the atom and its nearest at the top, from its first site": ["Ru 0.566 0.56 0.563", "Ta 1.615 -1.705 1.615", "Ta 1.616 1.616 -1.705", "Ta -1.707 1.612 1.612", "Ta 3.275 0.061 0.06", "Ta 0.059 0.061 3.272", "Ta 0.061 3.271 0.06", "Ta 1.628 -1.606 -1.606", "Ta -1.608 -1.608 1.626", "Ta -1.606 1.626 -1.605", "Ta -1.576 -1.576 -1.574", "Ta 3.184 0.112 3.185", "Ta 0.111 3.181 3.183", "Ta 3.19 3.188 0.106", "Ta 0.008 -3.362 0.009", "Ta 0.009 0.008 -3.363", "Ta -3.366 0.006 0.006", "Ta 3.271 3.271 3.269", "Ta 5.036 1.664 1.663", "Ta 1.661 5.035 1.66", "Ta 1.661 1.662 5.037"]}, "run_times": ["r²SCAN relaxation of the perfect crystal (1 atoms): 8 s on 8 vCPUs (AMD EPYC).", "r²SCAN relaxations and nudged elastic band in the DFT code, in which at least one calculation stopped for want of memory (63 atoms): 3,368 s on 16 vCPUs (AMD EPYC).", "r²SCAN relaxations and nudged elastic band in the DFT code (63 atoms): 147 s on one H100.", "r²SCAN single points along a jump, with their models in local orbitals, in the DFT code (63 atoms): 2,043 s on 16 vCPUs (Intel Xeon 6975P-C).", "PBEsol stresses of the perfect crystal, for its volume, in the DFT code (1 atoms): 8 s on 8 vCPUs (AMD EPYC).", "PBEsol single points along a jump, with their models in local orbitals, in the DFT code (63 atoms): 1,528 s on 16 vCPUs (Intel Xeon 6975P-C).", "RPBE stresses of the perfect crystal, for its volume, in the DFT code (1 atoms): 8 s on 8 vCPUs (AMD EPYC).", "RPBE single points along a jump, with their models in local orbitals, in the DFT code (63 atoms): 843 s on 16 vCPUs (AMD EPYC 9R45).", "LAK stresses of the perfect crystal, for its volume, in the DFT code (1 atoms): 8 s on 8 vCPUs (AMD EPYC).", "LAK single points along a jump, with their models in local orbitals, in the DFT code (63 atoms): 1,121 s on 16 vCPUs (AMD EPYC 9R45).", "r²SCAN residual resistivity in the DFT code (63 atoms): 236 s on 16 vCPUs (Intel Xeon 6975P-C)."]}